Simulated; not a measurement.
{"material": "P6/mmm LaCu₂(0001) on Pnma Co₂Si(101)", "family": "joints between two conductors", "design": {"substrate": "Co2Si", "film": "LaCu2", "fit": 1}, "method": "One abrupt interface between two stoichiometric slabs in vacuum, at 0 K, with the film strained to the substrate. Indices are on the axes of each space group's standard setting. Each crystal was relaxed beforehand in r²SCAN+rVV10 in VASP. The learned potential PET-MAD ranked its faces and endings, and with D3 chose the arrangement, and but for magnetic metals and some other magnets set the film's thinning and inner displacements and each slab's far face, which DFT holds as they are. r²SCAN+rVV10 in our DFT code (PAW, 480 eV, dipole correction) relaxed up to 6 Å on each side of the interface, and the same atoms of each slab alone, for up to three pairs of endings. The values are those of the pair with the highest work of separation less the cost of its two cuts, which is the potential's less what the bare slabs gain in DFT.", "check_against_measurements": {"summary": "The works were compared with published values for 30 pairs. The 6 pairs of solid elements, whose values rest on estimated surface energies, were 0.27 J/m² off (root mean square), but the 24 of a metal on a carbide, nitride or boride, mostly measured as liquid drops and then raised by 28% (the median by which the solid metals' calculated surface energies exceed their liquids' measured surface tensions), were 1.3 J/m² too high on average, and their differences hardly beat predicting none (1.15 against 1.26 J/m²). The work functions of 41 faces, nearly all of elements, were 0.31 eV off, and 0.11 eV too low on average. Works between other compounds, and the distance, are unchecked. About a fifth of the library was added after this comparison: most of its magnets, ordered alloys and semimetals, every crystal of over 24 atoms, and those with Pr, Nd or a noble gas.", "properties": {"work of separation": {"bar": "missed, with an error in a change of 1.18 J/m², against a bar of 0.45 and 1.44 for predicting no change", "least_change_taken_as_resolved": "1.45 J/m²"}, "contact potential": {"bar": "missed, with an error in a change of 0.41 eV, against a bar of 0.30 and 0.82 for predicting no change", "least_change_taken_as_resolved": "0.45 eV"}}}, "warnings": ["Co₂Si is taken to have no magnetic order, and so has no spin here, whether or not r²SCAN would give it a moment.", "Nothing tests how far the two crystals would react in time, or whether this interface could be grown. Other faces, endings or oxygen contents can give very different values."], "caution": "Some of these results are doubtful; see the notes after them.", "substrate": {"formula": "Co2Si", "space_group": "Pnma", "lattice_lengths_A": [4.798, 3.659, 6.982], "face": "(101)", "cells_in_the_ending": 1, "outer_planes_before_relaxing": "Co, Co₂Si at 0.5 Å, Co at 0.9 Å, Si at 1.2 Å", "on_the_relaxed_bare_face": "each element's outermost atom lies at a depth of 0.0 Å for Co and 0.1 Å for Si", "bare_work_function_eV": 4.98}, "film": {"formula": "LaCu2", "space_group": "P6/mmm", "lattice_lengths_A": [4.283, 4.283, 3.848], "face": "(0001)", "cells_in_the_ending": 1, "outer_planes_before_relaxing": "Cu₂, La at 1.9 Å", "on_the_relaxed_bare_face": "each element's outermost atom lies at a depth of 0.0 Å for Cu and 1.8 Å for La", "note": "The lattice lengths are the unstrained crystal's, and the bare levels the strained film's.", "bare_work_function_eV": 4.32}, "fit": "4 cells of LaCu₂(0001) on 2 of Co₂Si(101), with [1-100] along [010], in 62.0 Å² and 108 atoms; the film is strained by −1.1% and −1.4% in the plane and +2.1% along its normal", "values": {"work_of_separation_J_per_m2": 3.6, "shortest_distance_across_A": 2.36, "contact_potential_eV": -0.67}, "standard_errors": {}, "definitions": {"work_of_separation_J_per_m2": "The energy to part the interface into two relaxed slabs, with the film still strained.", "shortest_distance_across_A": "The shortest distance between an atom of the substrate and one of the film.", "contact_potential_eV": "The film's work function less the substrate's, on the bare faces that join."}, "search": ["the learned potential PET-MAD, with D3's dispersion, relaxed 48 placings of 6 pairs of endings, and has a work of separation of 3.78 J/m² for this one", "Co₂Si ends, before relaxing and in one cell of its face, in Co, Co₂Si at 0.5 Å, Co at 0.9 Å, Si at 1.2 Å", "LaCu₂ ends, before relaxing and in one cell of its face, in Cu₂, La at 1.9 Å"], "other_endings": ["in the same DFT with Co₂Si ending in Si, Co at 0.3 Å, Co₂Si at 0.7 Å, Co at 1.2 Å, which ranks 0.21 J/m² behind: contact potential −0.60 eV and work of separation 3.31 J/m², with a bare work function of 4.91 eV for Co₂Si and Cu–Si nearest across (its joined cell's furthest atom, of Cu, moved 0.86 Å; less sure, for a slab that may have changed form)", "in the same DFT with Co₂Si ending in Co₂Si, Co at 0.5 Å, Si at 0.8 Å, Si at 1.6 Å, which ranks 0.40 J/m² behind: contact potential −0.41 eV and work of separation 3.38 J/m², with a bare work function of 4.73 eV for Co₂Si and Cu–Co nearest across (its joined cell's furthest atom, of Cu, moved 1.32 Å; less sure, for a rearranged joined cell and a slab that may have changed form)"], "bonding": "shortest distance across 2.36 Å (Cu–Co, the film's atom first); contacts within 1.17 times their covalent radii and 0.7 Å of both atoms' shortest: Cu–Co 41.9 per nm² at 2.36–2.79 Å, Cu–Si 12.9 per nm² at 2.36–2.55 Å", "structure": {"cell_A": [[7.319, 0.0, 0.0], [0.0, 8.472, 0.0], [0.0, 0.0, 34.56]], "symbols": "Co Si Co Co Co Si Si Co Co Co Si Co Co Si Co Co Co Si Si Co Co Co Si Co Co Si Co Co Co Si Si Co Co Co Si Co Co Si Co Co Co Si Si Co Co Co Si Co Co Si Co Co Co Si Si Co Co Co Si Co Co Si Co Co Co Si Si Co Co Co Si Co La Cu Cu La Cu Cu La Cu Cu La Cu Cu La Cu Cu La Cu Cu La Cu Cu La Cu Cu La Cu Cu La Cu Cu La Cu Cu La Cu Cu", "substrate_atoms": 72, "positions_from_the_learned_potential_A": [[0.91, 1.48, 6.56], [2.74, 5.41, 6.75], [0.91, 6.7, 6.87], [2.75, 0.11, 6.93], [0.91, 4.08, 7.11], [2.74, 2.57, 7.28], [0.92, 0.01, 8.29], [2.74, 6.84, 8.6], [0.91, 2.36, 8.84], [2.74, 4.2, 8.89], [0.92, 5.53, 9.03], [2.74, 0.71, 9.42], [0.91, 7.47, 10.29], [2.74, 2.67, 10.6], [0.91, 3.98, 10.73], [2.74, 5.8, 10.79], [0.92, 1.37, 11.08], [2.74, 8.1, 11.42], [0.92, 5.81, 12.15], [2.74, 4.07, 12.49], [0.92, 8.1, 12.8], [2.74, 1.45, 12.83], [0.92, 2.78, 12.97], [2.74, 6.41, 13.35], [0.91, 4.74, 14.17], [2.74, 8.39, 14.52], [0.91, 1.25, 14.7], [2.74, 3.06, 14.69], [0.9, 7.09, 14.99], [2.74, 5.32, 15.38], [0.89, 3.12, 16.04], [2.74, 1.4, 16.45], [0.87, 5.37, 16.7], [2.75, 7.21, 16.64], [0.91, 0.09, 16.85], [2.74, 3.71, 17.18], [4.57, 1.48, 6.56], [6.4, 5.41, 6.75], [4.57, 6.7, 6.87], [6.41, 0.11, 6.93], [4.57, 4.08, 7.11], [6.4, 2.57, 7.28], [4.57, 0.01, 8.29], [6.4, 6.84, 8.6], [4.57, 2.36, 8.84], [6.4, 4.2, 8.89], [4.57, 5.53, 9.03], [6.4, 0.71, 9.42], [4.57, 7.47, 10.29], [6.4, 2.67, 10.6], [4.57, 3.98, 10.73], [6.4, 5.8, 10.79], [4.57, 1.37, 11.08], [6.4, 8.1, 11.42], [4.57, 5.81, 12.15], [6.4, 4.07, 12.49], [4.57, 8.1, 12.8], [6.4, 1.45, 12.83], [4.58, 2.78, 12.97], [6.4, 6.42, 13.33], [4.58, 4.74, 14.17], [6.4, 8.39, 14.53], [4.58, 1.25, 14.71], [6.4, 3.05, 14.69], [4.59, 7.09, 14.99], [6.4, 5.34, 15.36], [4.6, 3.12, 16.04], [6.4, 1.36, 16.51], [4.61, 5.37, 16.7], [6.4, 7.25, 16.72], [4.58, 0.09, 16.85], [6.4, 3.65, 17.34], [6.42, 4.15, 28.0], [1.54, 4.15, 26.33], [0.32, 6.27, 26.33], [6.41, 4.15, 24.33], [1.5, 4.16, 22.5], [0.27, 6.3, 22.33], [6.41, 3.89, 20.63], [1.26, 4.46, 18.89], [1.15, 6.89, 18.5], [6.42, 8.39, 28.0], [1.54, 8.39, 26.33], [0.32, 2.04, 26.33], [6.41, 8.39, 24.33], [1.5, 8.39, 22.36], [0.3, 1.97, 22.43], [6.4, 0.11, 19.79], [2.74, 0.27, 18.64], [0.92, 2.09, 18.2], [2.76, 6.27, 28.0], [5.2, 6.27, 26.33], [3.98, 8.39, 26.33], [2.75, 6.27, 24.33], [5.22, 6.31, 22.32], [3.99, 8.39, 22.36], [2.74, 6.27, 20.74], [6.41, 5.71, 18.56], [4.35, 6.89, 18.5], [2.76, 2.03, 28.0], [5.2, 2.04, 26.33], [3.98, 4.15, 26.33], [2.75, 2.03, 24.33], [5.2, 1.97, 22.43], [4.0, 4.16, 22.49], [2.74, 2.21, 20.62], [4.57, 2.09, 18.2], [4.22, 4.46, 18.89]], "relaxed_positions_A": [[0.91, 1.48, 6.56], [2.74, 5.41, 6.75], [0.91, 6.7, 6.87], [2.75, 0.11, 6.93], [0.91, 4.08, 7.11], [2.74, 2.57, 7.28], [0.92, 0.01, 8.29], [2.74, 6.84, 8.6], [0.91, 2.36, 8.84], [2.74, 4.2, 8.89], [0.92, 5.53, 9.03], [2.74, 0.71, 9.42], [0.91, 7.47, 10.29], [2.74, 2.67, 10.6], [0.91, 3.98, 10.73], [2.74, 5.8, 10.79], [0.92, 1.37, 11.08], [2.74, 8.1, 11.42], [0.92, 5.81, 12.17], [2.74, 4.08, 12.49], [0.92, 8.11, 12.81], [2.74, 1.46, 12.82], [0.91, 2.78, 12.99], [2.74, 6.43, 13.35], [0.91, 4.75, 14.19], [2.74, 8.41, 14.54], [0.91, 1.27, 14.7], [2.74, 3.08, 14.71], [0.9, 7.1, 14.99], [2.74, 5.34, 15.4], [0.88, 3.11, 16.09], [2.74, 1.4, 16.46], [0.89, 5.41, 16.71], [2.74, 7.25, 16.62], [0.91, 0.11, 16.9], [2.74, 3.72, 17.18], [4.57, 1.48, 6.56], [6.4, 5.41, 6.75], [4.57, 6.7, 6.87], [6.41, 0.11, 6.93], [4.57, 4.08, 7.11], [6.4, 2.57, 7.28], [4.57, 0.01, 8.29], [6.4, 6.84, 8.6], [4.57, 2.36, 8.84], [6.4, 4.2, 8.89], [4.57, 5.53, 9.03], [6.4, 0.71, 9.42], [4.57, 7.47, 10.29], [6.4, 2.67, 10.6], [4.57, 3.98, 10.73], [6.4, 5.8, 10.79], [4.57, 1.37, 11.08], [6.4, 8.1, 11.42], [4.57, 5.81, 12.17], [6.4, 4.08, 12.49], [4.57, 8.11, 12.81], [6.4, 1.46, 12.82], [4.57, 2.78, 12.99], [6.4, 6.44, 13.34], [4.58, 4.75, 14.19], [6.4, 8.43, 14.57], [4.58, 1.27, 14.7], [6.4, 3.07, 14.71], [4.59, 7.1, 14.99], [6.4, 5.36, 15.41], [4.61, 3.11, 16.09], [6.4, 1.39, 16.53], [4.6, 5.41, 16.71], [6.4, 7.29, 16.71], [4.58, 0.11, 16.9], [6.4, 3.68, 17.34], [6.41, 4.21, 28.22], [1.54, 4.21, 26.54], [0.32, 6.33, 26.55], [6.41, 4.21, 24.55], [1.49, 4.19, 22.65], [0.28, 6.33, 22.53], [6.4, 3.93, 20.68], [1.27, 4.45, 18.89], [1.18, 6.89, 18.52], [6.41, 8.44, 28.22], [1.54, 8.45, 26.54], [0.32, 2.09, 26.55], [6.41, 8.44, 24.55], [1.5, 8.41, 22.51], [0.29, 2.0, 22.58], [6.4, 0.1, 19.9], [2.74, 0.28, 18.66], [0.93, 2.1, 18.25], [2.76, 6.33, 28.22], [5.2, 6.33, 26.54], [3.98, 8.45, 26.55], [2.75, 6.33, 24.55], [5.21, 6.33, 22.53], [3.99, 8.41, 22.51], [2.74, 6.24, 20.79], [6.4, 5.74, 18.54], [4.31, 6.89, 18.52], [2.76, 2.09, 28.22], [5.2, 2.09, 26.54], [3.98, 4.21, 26.55], [2.75, 2.09, 24.55], [5.2, 2.0, 22.58], [4.0, 4.19, 22.65], [2.74, 2.2, 20.69], [4.56, 2.1, 18.25], [4.22, 4.45, 18.89]], "largest_force_eV_per_A": 0.025}, "notes_on_the_results": {"warnings": ["The joined cell has rearranged, moving an atom of Cu in LaCu₂ by 1.6 Å, and another search could end elsewhere.", "Co₂Si relaxed to a volume 6% under that of the measured structure from which it started."]}, "run_times": ["structure search with the learned potential PET-MAD and D3 (108 atoms): 259 s on 16 vCPUs (AMD EPYC).", "r²SCAN+rVV10 relaxation of a slab in our DFT code, 4 runs (36 to 108 atoms): 68 to 1,062 s each on 16 vCPUs (Intel Xeon).", "r²SCAN+rVV10 single point of a slab in our DFT code, 4 runs (36 to 108 atoms): 288 to 1,628 s each on 16 vCPUs (Intel Xeon).", "r²SCAN+rVV10 relaxation of a slab in our DFT code, 3 runs (72 atoms): 95 to 192 s each on 16 vCPUs (Intel Xeon).", "r²SCAN+rVV10 single point of a slab in our DFT code, 3 runs (72 atoms): 119 to 168 s each on 16 vCPUs (Intel Xeon)."]}